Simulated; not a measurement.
{"formula": "TlAg2RhF6", "space_group": "R-3", "property": "orbital make-up of the electronic states", "method": {"name": "r²SCAN, with Löwdin's projections of the states", "program": "our DFT code", "known_error": "In our tests on 61 crystals, our DFT code and VASP agreed within 0.05 eV on a centre and 1 point on a share nine times in ten, but another choice of orbitals often changes a share by 10 to 60% of itself, and typically moves a centre by 0.1 eV, or by 0.3 for an early metal's d and 0.7 for a metal's p."}, "notes": ["Our DFT code projects the states on free atoms' orbitals, made orthogonal by Löwdin's method, and our own script averages over energy, so counts and shares are approximate.", "A shell's centre is the mean energy of the middle 80% of its filled states, over all its element's atoms, and its marks are the means around their 10% and 90% points. Its count includes its share of the bonds, so a formally empty shell has one too.", "What a shell has below the lowest energy that is counted, as in the 2s bands of N, O and F, is left out, so its count can be short.", "Energies are from the valence-band top, and states are counted down to −12 eV, or −17 for Tl 6s. A shell may have gaps between its marks, so its centre is a mean and needn't be a level. Weight in a distant band can pull a mark far out, and the centre too.", "The shares of the highest filled and the lowest empty state are means over any states that are degenerate with them. Those within 0.3 eV can differ, since a flatter band nearby can outweigh that state.", "The rest of the states lies in shells that aren't named, such as most elements' outer s, or in no orbital, as between the atoms. Most metals' empty p shells aren't projected on, so their neighbours' counts and shares take in part of that weight.", "These states are calculated without spin–orbit coupling, which would split Tl 6p.", "The remaining notes are on the crystal's structure and ground state.", "r²SCAN puts Cu's and Ag's filled d levels too high, so such a compound's gap is typically 1 to 2 eV too narrow, and can close."], "values": {"filled_shells": {"Tl 6s": {"electrons_per_atom": 1.9, "centre_eV": -3.24, "lower_mark_eV": -6.6, "upper_mark_eV": -1.3}, "Tl 6p": {"electrons_per_atom": 0.5, "centre_eV": -4.37, "lower_mark_eV": -6.3, "upper_mark_eV": -0.9}, "Ag 4d": {"electrons_per_atom": 9.9, "centre_eV": -1.73, "lower_mark_eV": -3.3, "upper_mark_eV": -1.3}, "Rh 4d": {"electrons_per_atom": 7.1, "centre_eV": -2.0, "lower_mark_eV": -6.3, "upper_mark_eV": -0.2}, "F 2p": {"electrons_per_atom": 5.6, "centre_eV": -4.67, "lower_mark_eV": -6.2, "upper_mark_eV": -2.3}}, "shares_within_0.3_eV_of_the_valence_band_top_percent": {"Rh 4d": 65, "F 2p": 25, "Ag 4d": 6, "Tl 6s": 2, "the rest": 2}, "shares_within_0.3_eV_of_the_conduction_band_bottom_percent": {"Rh 4d": 47, "Tl 6p": 16, "F 2p": 15, "Ag 4d": 1, "the rest": 21}, "shares_of_the_highest_filled_state_percent": {"Rh 4d": 56, "F 2p": 30, "Ag 4d": 8, "Tl 6s": 5, "the rest": 1}, "shares_of_the_lowest_empty_state_percent": {"Rh 4d": 43, "Tl 6p": 20, "F 2p": 11, "Ag 4d": 1, "the rest": 25}}, "structure": {"cell": {"a": 6.314, "c": 13.582}, "sites": [["Tl", "3a", 0, 0, 0], ["Ag", "6c", 0, 0, 0.255], ["Rh", "3b", 0, 0, 0.5], ["F", "18f", 0.0089, 0.2648, 0.4185]], "relaxed_in": "r²SCAN", "starting_structure": "a calculated one from the Alexandria database"}, "ground_state": {"method": "r²SCAN", "program": "our DFT code", "energy_above_hull_meV_per_atom": 30, "magnetic_order": "none"}, "run_times": {"this_property": ["Our DFT code, r²SCAN single point with density of states (10 atoms, 5×5×5 k-mesh, 11×11×11 k-mesh for the density of states): 21 s on 16 vCPUs (Intel Xeon)."]}}